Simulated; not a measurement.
{"material": "amorphous Al₀.₇Sc₀.₃O₁.₅ on GaN", "family": "amorphous insulators on GaN and silicon carbide", "design": {"channel": "GaN", "host": "Al", "guest": "Sc", "share": 0.3, "nitrogen": 0}, "what": "one cell of amorphous Al₀.₇Sc₀.₃O₁.₅", "formula": "Al32Sc14O69", "method": "Quenched from the melt with the learned potential PET-MAD, which also gave the vibrations, and relaxed with its cell in r²SCAN (our DFT code). The gap with vibrations is from one snapshot, so its difference from the gap at rest is noisy. A gap is at Γ. It passes over one filled level for every 20 anions, and up to as many empty ones that are spread over fewer than ten atoms. Our DFT code is version 0.2.0, and VASP is version 6.6.1, in our patched build r10. PET-MAD gives forces in two ways, as the gradient of its energy and by a quicker direct prediction, which needn't agree with it. This cell was quenched with the gradient, and the glasses in the method's own check against measurements with the direct forces. The optical permittivity is from r²SCAN in VASP.", "check_against_measurements": {"summary": "Barriers for holes were compared with 18 photoemission values from three groups, mostly of simple oxides on GaN. A change of insulator within one group's values was 0.63 eV off, against 1.03 eV for predicting no change, but among the metal oxides alone it was hardly better than predicting no change. Barriers for electrons failed the same check (1.6 eV off, no better than no change), and oxynitrides, the interface's own dipole and the other properties are unchecked.", "properties": {"barrier for holes": {"bar": "missed, with an error in a change of 0.63 eV, where 0.5 was allowed and predicting no change gives 1.03", "least_change_taken_as_resolved": "0.65 eV"}}, "failed": {"barrier for electrons": "an error in a change of 1.63 eV, against a bar of 0.50 and 1.60 for predicting no change"}}, "known_limit": "Against 12 measured cases on GaN and SiC, ten of this method's conduction edges were within about 0.8 eV, as often high as low. MgO's was about 3 eV too low, and that of an oxide of Al and Ti 1.5 eV too high. So a change in the barrier for electrons between insulators was no better than predicting none.", "caveats": ["By our own rule, a cell is partly crystallised if its cations' strongest Bragg peak is over half a perfect crystal's. Glassy ones have 0.15 to 0.4 of it, and some lie between.", "The hybrid's gaps of these glasses can miss those of real films by about 2 eV either way. Silica's is 9.9 eV against a measured 8.9 (Afanas'ev and Stesmans, 2000), and MgO's barriers on GaN are 2.3 eV for holes and 0.1 for electrons, against a measured 1.2 and 2.8 (Supardan and colleagues, 2019)."], "quench_ps": 13.8, "partly_crystallised": false, "density_g_cm3": 3.082, "optical_permittivity_zz": 3.012, "gap_ev": {"r2scan": 4.594, "hse06": 5.685, "dielectric_dependent_pbe0": 7.224, "dielectric_dependent_pbe0_with_vibrations": 6.801}, "cations": {"Al": {"anions_around": 4.312, "median_bond_angstrom": 1.781}, "Sc": {"anions_around": 5.929, "median_bond_angstrom": 2.116}}, "largest_force_left_ev_angstrom": 0.036, "structure_from_learned_potential": {"lattice_angstrom": [[11.174, 0.0, 0.0], [0.0, 11.174, 0.0], [0.0, 0.0, 11.174]], "sites_fractional": [["O", 0.821, 0.0935, 0.6638], ["Sc", 0.1205, 0.4463, 0.2379], ["Sc", 0.2243, 0.3387, 0.4839], ["O", 0.6545, 0.3217, 0.6547], ["O", 0.6822, 0.1765, 0.4588], ["O", 0.937, 0.0431, 0.2342], ["O", 0.0154, 0.9168, 0.6047], ["Al", 0.5362, 0.5961, 0.5595], ["O", 0.0652, 0.3734, 0.3923], ["O", 0.597, 0.0841, 0.6894], ["O", 0.3408, 0.1005, 0.7053], ["O", 0.4566, 0.1237, 0.1209], ["O", 0.6792, 0.5733, 0.6471], ["O", 0.4561, 0.6789, 0.6677], ["O", 0.5896, 0.7009, 0.4526], ["Al", 0.4632, 0.9218, 0.9371], ["Sc", 0.1636, 0.8327, 0.0694], ["O", 0.7062, 0.1785, 0.053], ["O", 0.2134, 0.1615, 0.9972], ["Sc", 0.0875, 0.1292, 0.3064], ["Al", 0.5958, 0.6214, 0.318], ["Al", 0.317, 0.0653, 0.0733], ["Al", 0.2397, 0.1368, 0.8306], ["Sc", 0.8718, 0.8152, 0.5667], ["Al", 0.48, 0.112, 0.7949], ["O", 0.4044, 0.26, 0.5274], ["Al", 0.5084, 0.3573, 0.5891], ["Al", 0.766, 0.4395, 0.6323], ["Al", 0.2977, 0.9355, 0.3138], ["O", 0.0658, 0.5209, 0.8447], ["O", 0.7492, 0.6572, 0.0988], ["O", 0.8194, 0.6061, 0.8758], ["O", 0.1529, 0.4302, 0.0472], ["O", 0.6, 0.0117, 0.8905], ["O", 0.2831, 0.4011, 0.3274], ["Al", 0.196, 0.5499, 0.9301], ["O", 0.4314, 0.6608, 0.0525], ["O", 0.4127, 0.3676, 0.1246], ["O", 0.733, 0.8433, 0.7158], ["Sc", 0.3518, 0.0864, 0.5218], ["O", 0.048, 0.2678, 0.6039], ["Al", 0.2855, 0.6023, 0.6336], ["O", 0.8298, 0.0289, 0.8839], ["O", 0.1882, 0.4743, 0.6078], ["Al", 0.7222, 0.9941, 0.7599], ["O", 0.5888, 0.7644, 0.2402], ["O", 0.82, 0.4377, 0.0688], ["O", 0.4815, 0.2584, 0.8641], ["Al", 0.4474, 0.5067, 0.0625], ["Al", 0.3913, 0.8233, 0.656], ["Al", 0.1147, 0.2773, 0.0363], ["Al", 0.5214, 0.1158, 0.2652], ["O", 0.3637, 0.5959, 0.4881], ["O", 0.5381, 0.2734, 0.2923], ["O", 0.2056, 0.9327, 0.436], ["Al", 0.719, 0.0319, 0.9992], ["O", 0.3746, 0.0542, 0.9109], ["Al", 0.1274, 0.8344, 0.5272], ["Al", 0.3768, 0.3726, 0.8193], ["O", 0.8249, 0.3834, 0.4964], ["O", 0.4575, 0.5523, 0.2663], ["Sc", 0.7964, 0.0757, 0.3545], ["Sc", 0.5873, 0.8874, 0.4166], ["O", 0.9788, 0.2168, 0.9715], ["O", 0.4154, 0.8399, 0.8141], ["Al", 0.447, 0.7874, 0.1415], ["Al", 0.8226, 0.5425, 0.1853], ["O", 0.1815, 0.6193, 0.2939], ["O", 0.6137, 0.6538, 0.8731], ["O", 0.0638, 0.2648, 0.1858], ["O", 0.3536, 0.7872, 0.2765], ["O", 0.7093, 0.5182, 0.2918], ["Sc", 0.4335, 0.6568, 0.8522], ["O", 0.0896, 0.0862, 0.7914], ["Al", 0.7289, 0.6858, 0.7597], ["O", 0.2354, 0.2994, 0.8054], ["Sc", 0.693, 0.3444, 0.3739], ["O", 0.5916, 0.4556, 0.0158], ["O", 0.641, 0.0162, 0.2773], ["Sc", 0.0903, 0.3866, 0.7266], ["O", 0.4561, 0.918, 0.5508], ["O", 0.4346, 0.4454, 0.6939], ["O", 0.2434, 0.7672, 0.6108], ["Sc", 0.5445, 0.2728, 0.0372], ["O", 0.2673, 0.6149, 0.7914], ["Al", 0.4284, 0.3868, 0.279], ["O", 0.7868, 0.9127, 0.0904], ["O", 0.9514, 0.1441, 0.4447], ["Al", 0.6843, 0.7968, 0.1166], ["O", 0.177, 0.6816, 0.0118], ["Al", 0.6963, 0.1757, 0.6107], ["O", 0.8986, 0.4329, 0.7154], ["O", 0.422, 0.027, 0.351], ["O", 0.0306, 0.9519, 0.0078], ["O", 0.2196, 0.0186, 0.2012], ["O", 0.9625, 0.5657, 0.2462], ["Al", 0.0403, 0.691, 0.3029], ["Al", 0.9572, 0.3031, 0.4753], ["Al", 0.9846, 0.0695, 0.91], ["Al", 0.9402, 0.9251, 0.1364], ["O", 0.3459, 0.8957, 0.0604], ["Al", 0.935, 0.5709, 0.7827], ["O", 0.026, 0.8069, 0.1948], ["O", 0.2082, 0.1637, 0.4393], ["Sc", 0.859, 0.27, 0.1079], ["O", 0.8101, 0.2586, 0.2754], ["O", 0.5604, 0.8563, 0.044], ["O", 0.7613, 0.9117, 0.454], ["Sc", 0.9967, 0.0927, 0.6236], ["Al", 0.7076, 0.5575, 0.9741], ["O", 0.3598, 0.4834, 0.9309], ["O", 0.0175, 0.7482, 0.4474], ["Al", 0.3293, 0.6312, 0.3411], ["O", 0.56, 0.4545, 0.4751], ["O", 0.8906, 0.6804, 0.6791]]}, "structure_after_r2scan": {"lattice_angstrom": [[10.753, -0.01, -0.331], [-0.01, 10.921, -0.031], [-0.331, -0.031, 11.925]], "sites_fractional": [["O", 0.8284, 0.0981, 0.6826], ["Sc", 0.1047, 0.4293, 0.2458], ["Sc", 0.258, 0.3416, 0.4672], ["O", 0.691, 0.3481, 0.6643], ["O", 0.685, 0.1809, 0.482], ["O", 0.9269, 0.045, 0.2444], ["O", 0.0172, 0.9228, 0.5909], ["Al", 0.5466, 0.624, 0.5387], ["O", 0.0741, 0.3388, 0.392], ["O", 0.5956, 0.1137, 0.698], ["O", 0.3369, 0.092, 0.7137], ["O", 0.4596, 0.1287, 0.1296], ["O", 0.7063, 0.6143, 0.6239], ["O", 0.4586, 0.6846, 0.6479], ["O", 0.5918, 0.7189, 0.4295], ["Al", 0.4475, 0.9056, 0.9234], ["Sc", 0.1642, 0.8257, 0.0913], ["O", 0.7033, 0.1351, 0.0562], ["O", 0.2144, 0.1693, 0.9976], ["Sc", 0.0871, 0.1328, 0.3378], ["Al", 0.5921, 0.6316, 0.3062], ["Al", 0.3211, 0.0655, 0.0687], ["Al", 0.2356, 0.1376, 0.8398], ["Sc", 0.8651, 0.8171, 0.5815], ["Al", 0.4805, 0.1092, 0.8032], ["O", 0.422, 0.2804, 0.5599], ["Al", 0.5303, 0.3836, 0.6205], ["Al", 0.7925, 0.4708, 0.6179], ["Al", 0.2923, 0.9441, 0.3083], ["O", 0.072, 0.5132, 0.8589], ["O", 0.7447, 0.6263, 0.0734], ["O", 0.8054, 0.5549, 0.8441], ["O", 0.1379, 0.4138, 0.071], ["O", 0.5858, 0.9928, 0.8664], ["O", 0.2823, 0.3808, 0.305], ["Al", 0.1762, 0.5257, 0.9729], ["O", 0.4513, 0.6658, 0.043], ["O", 0.452, 0.3814, 0.1157], ["O", 0.7137, 0.857, 0.6922], ["Sc", 0.3811, 0.1028, 0.5481], ["O", 0.0489, 0.278, 0.6262], ["Al", 0.2807, 0.6188, 0.5913], ["O", 0.8178, 0.0013, 0.887], ["O", 0.2008, 0.4777, 0.5615], ["Al", 0.7158, 0.9999, 0.7594], ["O", 0.5949, 0.7578, 0.2154], ["O", 0.7675, 0.3728, 0.0986], ["O", 0.4921, 0.2499, 0.8808], ["Al", 0.4532, 0.5114, 0.0355], ["Al", 0.3871, 0.8337, 0.6537], ["Al", 0.0992, 0.2568, 0.0544], ["Al", 0.513, 0.1185, 0.2707], ["O", 0.3689, 0.6183, 0.4672], ["O", 0.5234, 0.276, 0.3122], ["O", 0.168, 0.9335, 0.3929], ["Al", 0.6994, 0.9905, 0.9918], ["O", 0.3678, 0.0502, 0.9123], ["Al", 0.1127, 0.8441, 0.4998], ["Al", 0.3881, 0.3674, 0.8348], ["O", 0.8373, 0.396, 0.4943], ["O", 0.4467, 0.559, 0.2692], ["Sc", 0.7985, 0.0771, 0.3765], ["Sc", 0.5853, 0.9092, 0.4311], ["O", 0.9606, 0.1924, 0.9943], ["O", 0.3916, 0.8244, 0.8036], ["Al", 0.4485, 0.7922, 0.1318], ["Al", 0.7956, 0.508, 0.1754], ["O", 0.1682, 0.6089, 0.2993], ["O", 0.6179, 0.6875, 0.8554], ["O", 0.0539, 0.2476, 0.1952], ["O", 0.3453, 0.7932, 0.2562], ["O", 0.694, 0.5129, 0.2863], ["Sc", 0.4209, 0.633, 0.8116], ["O", 0.0805, 0.0756, 0.811], ["Al", 0.7326, 0.7064, 0.7527], ["O", 0.2435, 0.2984, 0.7996], ["Sc", 0.6876, 0.3442, 0.3899], ["O", 0.5783, 0.4611, 0.9594], ["O", 0.6378, 0.0183, 0.2979], ["Sc", 0.1282, 0.4293, 0.709], ["O", 0.4615, 0.9283, 0.5615], ["O", 0.4641, 0.4532, 0.735], ["O", 0.2399, 0.7833, 0.5836], ["Sc", 0.5869, 0.2793, 0.0366], ["O", 0.2564, 0.5953, 0.736], ["Al", 0.4284, 0.393, 0.2566], ["O", 0.7934, 0.8898, 0.0894], ["O", 0.9602, 0.1422, 0.4647], ["Al", 0.6861, 0.7732, 0.0994], ["O", 0.1787, 0.6696, 0.0311], ["Al", 0.7083, 0.1923, 0.6255], ["O", 0.9458, 0.4969, 0.6713], ["O", 0.4215, 0.0286, 0.3637], ["O", 0.0297, 0.9453, 0.0273], ["O", 0.2292, 0.0196, 0.1895], ["O", 0.9425, 0.5476, 0.2393], ["Al", 0.0207, 0.6791, 0.3044], ["Al", 0.9714, 0.3058, 0.4938], ["Al", 0.9748, 0.0521, 0.9212], ["Al", 0.9411, 0.9247, 0.1495], ["O", 0.3436, 0.8901, 0.0484], ["Al", 0.9477, 0.588, 0.7924], ["O", 0.022, 0.7985, 0.2047], ["O", 0.2286, 0.159, 0.4608], ["Sc", 0.855, 0.2142, 0.1427], ["O", 0.7954, 0.2471, 0.2964], ["O", 0.571, 0.8718, 0.0329], ["O", 0.7653, 0.921, 0.4722], ["Sc", 0.0064, 0.098, 0.6447], ["Al", 0.6917, 0.5682, 0.936], ["O", 0.3337, 0.4866, 0.9284], ["O", 0.999, 0.7374, 0.4422], ["Al", 0.3233, 0.6432, 0.3282], ["O", 0.5688, 0.4682, 0.5007], ["O", 0.9022, 0.7317, 0.7404]]}, "run_times": ["r²SCAN and HSE06 on the channel's crystal in our DFT code (4 atoms): 11 s on 16 vCPUs (Intel Xeon).", "melt and quench of the insulator on the channel with PET-MAD, 10 runs (302 atoms): 669 to 1,725 s each on 16 vCPUs (AMD EPYC, Intel Xeon).", "r²SCAN relaxation of the stack in our DFT code, 10 runs (392 atoms): 335 to 822 s each on 16 vCPUs (AMD EPYC, Intel Xeon).", "melt, quench and vibrations of the glass with PET-MAD, on its energy's gradient, 6 runs (115 atoms): 3,943 to 4,009 s each on 4 vCPUs (AMD EPYC).", "r²SCAN relaxation of the glass in our DFT code, 6 runs (115 atoms): 74 to 357 s each on 16 vCPUs (AMD EPYC, Intel Xeon).", "levels of the glass in our DFT code, once with HSE06 and twice with dielectric-dependent PBE0, 6 runs (115 atoms): 177 to 557 s each on 16 vCPUs (AMD EPYC, Intel Xeon)."]}